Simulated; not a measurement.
{"formula": "Ru2Te3Se", "space_group": "Pm", "property": "optical response and colour of a metal", "method": {"name": "r²SCAN+rVV10", "program": "dft", "known_error": "In our tests on 21 metals, its reflectance near 633 nm missed the measured one by 4 percentage points in the median, but by 19 to 28 in copper, TiN and AuAl₂, and in an earlier test by 38 in VN."}, "notes": ["The spectrum is that of independent particles, without local fields or spin–orbit coupling. The free electrons' damping isn't calculated, but taken as 0.1 eV. The transitions between bands are smeared by 0.1 eV, and their lifetimes, which would smooth peaks and dips, are left out.", "A reflectance is a flat surface's at normal incidence, and the colour is that of its mirror reflection in daylight. They and ε are means over polarisations. The film is free-standing and has that mean ε, and the sunlight is AM1.5G. The sphere is far smaller than the wavelength, and a value for a range is a mean over photon energy.", "Local fields would change ε most for light polarised perpendicular to its layers.", "The lowest plasmon is taken as the first energy at which ε₁ rises through zero with an ε₂ under 2, or under 5 if that zero is sharp. The strongest peak of energy loss can lie far higher. Over 8 eV ε₁ often grazes zero, so the plasmon can be many eV wide, and another zero could have counted. Its energy hasn't been tested against measurement."], "values": {"unscreened_plasma_energy_of_free_electrons_eV": 1.57, "least_unscreened_plasma_energy_over_polarisations_eV": 1.43, "polarisation_of_plasmon_and_onset": "in the direction in which the crystal conducts best", "lowest_plasmon_eV": 20.1, "interband_onset_eV": null, "reflectance_percent": {"450 nm": 47, "550 nm": 47, "633 nm": 48, "650 nm": 49}, "permittivity_at_633_nm": {"ε1": 7.8, "ε2": 19}, "interband_ε2": {"0.5 eV": 5.2, "0.75 eV": 8.6, "1 eV": 18, "1.25 eV": 26, "1.5 eV": 26, "2 eV": 18, "3 eV": 16, "5 eV": 8.3}, "colour_CIELAB": {"L*": 74, "a*": 1, "b*": 0, "C*": 1}, "sunlight_absorbed_by_an_opaque_piece_percent": 51, "daylight_through_a_10_nm_film_percent": 24, "width_of_hyperbolic_range_eV": 0.0, "absorption_of_a_small_sphere_in_water_um2_per_um3": {"400 to 700 nm": 11, "700 to 1350 nm": 3.3}, "mean_interband_ε2_from_800_to_2500_nm": 17}, "structure": {"cell": {"a": 5.985, "b": 3.77, "c": 6.143, "beta": 91.72}, "sites": [["Ru", "1a", 0, 0, 0], ["Ru", "1b", 0.0022, 0.5, 0.6126], ["Te", "1a", 0.2989, 0, 0.7145], ["Te", "1a", 0.7843, 0, 0.3844], ["Te", "1b", 0.2227, 0.5, 0.2232], ["Se", "1b", 0.7375, 0.5, 0.8963]], "relaxed_in": "r²SCAN+rVV10", "starting_structure": "a calculated one from the Open Quantum Materials Database"}, "ground_state": {"method": "r²SCAN+rVV10", "program": "dft", "energy_above_hull_meV_per_atom": 141, "magnetic_order": "none"}, "notes_on_the_results": {"notes": ["The free electrons' plasma energy is 1.57 eV (1.8 at 7° from a, 1.4 along b and 1.4 nearly perpendicular to the ab plane). The plasmon is given for light polarised in the direction in which the crystal conducts best. That polarisation's ε₁ first rises through zero at 0.36 eV, but with an ε₂ of 12 that is too damped to count as a plasmon. The lowest zero that is sharp, or has little loss, is the plasmon at 20.10 eV.", "Up to 8 eV, the mean ε₂ of the transitions between bands has a local peak of 25 at 1.4 eV. For light polarised in the direction in which the crystal conducts best, the ε₂ of the transitions between bands is already over 1 at 0.3 eV, the lowest energy that is looked at, so no onset is given. A clear window, in which it stays under 1 just above the plasmon, is looked for only where the plasmon lies under 5 eV.", "At 633 nm, depending on the polarisation, the reflectance runs from 43 to 51%, a contrast of 8 points.", "The absorption of a small sphere of it in water has no strong, clear peak between 0.5 and 5 eV, but rises to 70 μm² per μm³ by 5 eV. The sphere's plasmon needs ε₁ near −3.5 and a small ε₂.", "From 3.26 eV to 5.25 eV, ε₁ is negative for one polarisation and positive for another, and that is the widest of several such stretches. But to count as hyperbolic it has to be larger in size than ε₂ in both, and no such range is 0.05 eV wide. Within that stretch it comes nearest at 4.45 eV, where ε is −4.6 + 8.4i along b and 6.3 + 11i along a."]}, "run_times": {"this_property": ["r²SCAN+rVV10 single point with independent-particle optics (6 atoms, 400 k-points, 200-point k-mesh for the optics, 99 bands, k·p interpolation between the k-points): 87 s on 4 vCPUs (AMD EPYC)."]}}